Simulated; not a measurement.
{"formula": "BaPt4As6", "space_group": "C2/c", "property": "Bader charges", "method": {"name": "r²SCAN, with Bader's analysis of the density", "program": "our DFT code", "known_error": "In our tests on over 100 crystals, our DFT code's and VASP's mean charges of an element differed by 0.01 e in the median, and by about 0.3 e at most, in perchlorates, where our DFT code's match a calculation with all the electrons."}, "notes": ["Sites are numbered by element in the order of the structure's list, and are given only where an element's atoms differ by 0.05 e or more.", "A Bader charge is not an oxidation state: in a salt it's usually smaller, and in an alloy it also counts how the atoms share the space.", "Our own script averages the atoms' charges, and gives any maximum of the density on a bond between two like atoms of a non-metal or metalloid to those atoms.", "The values leave out spin–orbit coupling."], "caution": "The crystal's structure or ground state is in some doubt; see the notes after the results.", "structure": {"cell": {"a": 8.756, "b": 8.383, "c": 12.067, "beta": 90.7}, "sites": [["Ba", "4e", 0, 0.1029, 0.25], ["Pt", "4a", 0, 0, 0], ["Pt", "4b", 0, 0.5, 0], ["Pt", "8f", 0.2144, 0.2071, 0.7503], ["As", "8f", 0.1143, 0.4787, 0.6916], ["As", "8f", 0.1319, 0.2461, 0.9458], ["As", "8f", 0.2496, 0.3722, 0.4447]], "relaxed_in": "r²SCAN", "starting_structure": "a calculated one from the Materials Project"}, "values": {"mean_charges_e": {"Ba": 1.38, "Pt": -0.47, "As": 0.09}, "charges_of_unlike_sites_e": {"Pt1": -0.53, "Pt2": -0.34, "Pt3": -0.52}, "mean_basin_volumes_Å3": {"Ba": 23.2, "Pt": 21.8, "As": 18.5}}, "ground_state": {"method": "r²SCAN", "program": "our DFT code", "energy_above_hull_meV_per_atom": 0, "magnetic_order": "none"}, "notes_on_the_results": {"notes": ["The remaining notes are on the crystal's structure and ground state.", "In r²SCAN, a gap as narrow as this crystal's is often half the real one, or less."]}, "run_times": {"this_property": ["Our DFT code, r²SCAN single point with Bader charges (22 atoms, 96 k-points): 21 s on 16 vCPUs (AMD EPYC)."]}}